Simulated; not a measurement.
{"formula": "LiEuPS4", "space_group": "I4_1/acd", "property": "Mössbauer parameters", "of": {"nucleus": "151Eu"}, "method": {"name": "r²SCAN", "program": "dft", "known_error": "In our tests its isomer shifts missed 26 measured ones by 1.3 mm/s on average, of a range of 14."}, "notes": ["The parameters are for atoms at rest. Velocities are for the γ ray of 21.54 keV. The coupling is eQVzz, for the ground level's tabulated quadrupole moment Q of +903 mb (Stone, IAEA, INDC(NDS)-0833, 2021). A site's number counts its element's sites in the structure's order.", "The isomer shift is against EuF₃, from the density at the nucleus by a straight line that is fitted to the measured shifts of 26 sites. It spreads the shifts of Eu(II) about half as widely again as they are measured. For Eu(III) it has held only in oxides and a fluoride. Beside Cl and Br, r²SCAN left that ion partly divalent, and its shift 4 mm/s too low. We haven't compared this nucleus's calculated couplings with measured ones.", "Spin–orbit coupling is left out, which can move the gradients at and beside Eu. In our tests it moved some heavy elements' by next to nothing, and Bi's in Bi₂Se₃ by over half.", "The gradients are those of the magnetic state, whose order, uneven filling of the orbitals or slight distortion can give a site a gradient or an asymmetry that the structure's symmetry forbids.", "The line was fitted to shifts from −13.6 to +0.8 mm/s, so one outside that range may be further off.", "The remaining notes are on the crystal's structure and ground state.", "r²SCAN can make the volume of a compound of divalent Eu 5% too small.", "r²SCAN puts europium's filled 4f states too high, so the real gap may be much wider than r²SCAN's.", "r²SCAN can choose the wrong magnetic order, or give one to a crystal that really has none."], "caution": "The crystal's structure or ground state is in some doubt; see the notes after the results.", "structure": {"origin_choice": 2, "cell": {"a": 11.451, "c": 19.928}, "sites": [["Li", "16e", 0.2168, 0, 0.25], ["Eu", "8a", 0, 0.25, 0.375], ["Eu", "8b", 0, 0.25, 0.125], ["P", "16e", 0.4658, 0, 0.25], ["S", "32g", 0.0669, 0.0027, 0.3347], ["S", "32g", 0.101, 0.1162, 0.5025]], "relaxed_in": "r²SCAN", "starting_structure": "a measured one from the Crystallography Open Database"}, "values": {"sites": {"Eu1": {"isomer_shift_mm_per_s": -13.8, "quadrupole_coupling_mm_per_s": 4.45, "Vzz_1e21_V_per_m2": 3.54, "asymmetry": 0, "Vzz_axis": "along c"}, "Eu2": {"isomer_shift_mm_per_s": -13.8, "quadrupole_coupling_mm_per_s": 1.9, "Vzz_1e21_V_per_m2": 1.51, "asymmetry": 0.74, "Vzz_axis": "at right angles to c"}}, "mean_isomer_shift_mm_per_s": -13.8}, "ground_state": {"method": "r²SCAN", "program": "dft", "energy_above_hull_meV_per_atom": 0, "magnetic_order": "ferromagnetic", "kind_of_order_is_decided_in_this_method": false}, "notes_on_the_results": {"notes": ["No hyperfine field is given, since in our tests at Eu and Gd its contact part was 3 to 8 times the whole measured field.", "The remaining notes are on the crystal's structure and ground state.", "The magnetic order is undecided, since the lowest states are too close to rank with confidence."]}, "run_times": {"this_property": ["r²SCAN single point with electric field gradients (56 atoms, 32 k-points, spin-polarised): 1.8 min on 16 vCPUs (AMD EPYC)."]}}